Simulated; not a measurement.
{"material": "amorphous SiO₂/largely crystalline HfO₂ with an oxide layer of 75% Mo and 25% V", "family": "dipole layers between amorphous silica and largely crystalline hafnia", "design": {"dopant": "V", "codopant": "Mo", "share": 75}, "added_cations_1e14_per_cm2": {"Mo": 5.44, "V": 1.81}, "method": "Learned potentials made this structure. NEP89 quenched the two films, and PET-MAD relaxed them, and then, with every mass set to 25 u, melted the middle of the stack at 5000 K, held it at 3200 K for 4.5 ps, cooled it to 1400 K in 9 ps and then to 100 K, and relaxed it. r²SCAN at 500 eV (PAW, Γ point, dipole correction) then relaxed it for up to 12 steps, towards 0.12 eV/Å. Atoms tagged 0 stayed where the potentials put them, and those tagged 2 moved as one body. The undoped stacks' and crystalline oxides' values were calculated beforehand in the DFT code, with the same PAW files. A threshold shift is the vacuum step of a blank, which is the same stack with a layer of HfO₂, less this stack's.", "check_against_measurements": "This method missed its check: for six elements, differences between mean shifts were 0.32 V off, where 0.25 was allowed and predicting no change gives 0.44. That supports a large change's direction, and not its size. The other quantities are unchecked. No measured shift was compared for Mo. No measured shift was compared for V.", "limits": "There is no silicon channel, gate metal or fixed charge, and the layer was put at the interface by hand. The potentials have no explicit long-range electrostatics. PET-MAD's energies favour large dipoles more than r²SCAN's do, so it probably exaggerates differences between layers. The slab's free faces can set its gap. The melt's height is fixed by an assumed volume for each oxide, which the added thickness mostly repeats.", "note": "This is one small glass. Its step scatters from glass to glass by 0.6 to 1.2 V, depending on the layer, so only the mean of many is a prediction. A state's shares are as the DFT code divides it among the atoms, and another division would give other shares.", "zero_of_the_shifts": "The blank only adds HfO₂ to HfO₂, which should shift nothing, yet its vacuum step lies 0.26 ± 0.05 V from that of the stack with no layer, for an unknown cause. So the zero of these shifts is unsure by about that much, and those from the blank were mostly more negative than the measured ones. This layer's mean shift is negative from the blank and positive from the stack with no layer, so the calculation doesn't show which way it moves a threshold.", "threshold_shift_of_all_cells_V": {"mean": -0.216, "standard_error": 0.086, "cells": 121, "mean_from_the_stack_with_no_layer": 0.033}, "r2SCAN": {"vacuum_step_hafnia_less_silica_eV": -0.107, "slab_gap_eV": 1.598, "highest_filled_state_shares": {"Si": 0.0, "O": 0.95, "Hf": 0.04, "Mo": 0.0, "V": 0.0}, "lowest_empty_state_shares": {"Si": 0.02, "O": 0.28, "Hf": 0.0, "Mo": 0.0, "V": 0.69}, "threshold_shift_V": -1.401, "largest_force_left_eV_per_angstrom": 0.374, "dopants": {"Mo": {"effective_coordination_number": 4.1, "oxygen_bond_angstrom": 1.797, "share_of_its_oxygens_on_Si": 0.12, "share_of_its_oxygens_on_Hf": 0.56}, "V": {"effective_coordination_number": 3.75, "oxygen_bond_angstrom": 1.699, "share_of_its_oxygens_on_Si": 0.5, "share_of_its_oxygens_on_Hf": 0.25}}, "Si_O_Si_bridges": 44, "oxygens_on_one_Si": 8, "O_O_bonds": 0}, "structure_from_the_learned_potentials": {"cell_angstrom": [10.5, 10.5, 31.0], "elements": "Si O O O O O O Si O Si O O Si O Si Si O O O O O O O Si O Si Si Si O Si O O Si O Si O O O Si Si O O O O O O Si Si O O O O O O Si Si O O O O O Si Si O O O O Si O Si O Si O Hf Hf O Hf Hf Hf O O Hf Hf O O Hf Hf O Hf O O O O O O O Hf O Hf Hf O O O Hf O O O O O O Hf O O Hf O O O Hf O O O Hf O O O Hf O Hf O O O O O O O Hf Hf O Hf Hf O O O O O Mo V O O O Mo O O O Mo O O V O Mo O O O Mo O O O O O O O O O O Mo", "tags": "0001010101010001011001101010100111000001011010011110001100101100101111101222212122212212112121222111122122112211111112222221122111212121122121111111111111111111111111111111111", "positions_angstrom": [[4.192, 7.309, 6.461], [10.113, 2.678, 7.137], [5.676, 0.878, 5.339], [4.714, 4.733, 12.51], [7.445, 2.252, 6.844], [6.126, 6.909, 12.387], [2.158, 2.069, 6.615], [6.948, 8.273, 12.593], [2.629, 6.923, 6.233], [0.591, 0.03, 11.768], [1.363, 6.406, 8.561], [5.31, 8.819, 10.068], [7.486, 5.762, 8.795], [6.693, 7.176, 8.682], [5.198, 10.013, 6.158], [9.007, 8.858, 10.276], [8.448, 8.192, 6.594], [7.707, 5.757, 10.39], [4.984, 6.91, 15.052], [10.499, 6.681, 6.194], [5.989, 3.708, 5.471], [3.06, 2.699, 11.075], [10.116, 4.919, 10.154], [3.377, 1.341, 7.411], [9.801, 10.08, 10.913], [1.363, 6.176, 6.934], [7.868, 1.79, 10.45], [5.959, 2.256, 6.221], [10.008, 7.668, 9.868], [1.162, 3.162, 7.297], [6.44, 9.789, 7.179], [9.0, 4.366, 12.44], [0.393, 6.323, 9.845], [7.692, 3.41, 10.344], [8.837, 1.728, 7.442], [5.156, 6.067, 6.101], [8.263, 9.516, 8.997], [6.666, 4.734, 7.841], [5.213, 7.354, 9.299], [8.345, 3.027, 13.109], [4.788, 8.552, 5.555], [4.185, 0.406, 11.24], [4.669, 6.226, 10.313], [4.737, 2.256, 7.321], [6.606, 0.778, 10.425], [1.644, 3.34, 8.853], [6.424, 5.077, 6.247], [5.559, 10.14, 10.968], [6.175, 9.174, 20.054], [4.336, 3.714, 17.907], [1.017, 1.279, 10.797], [8.926, 6.031, 8.112], [8.643, 1.626, 9.049], [3.774, 10.405, 6.827], [3.589, 1.586, 12.158], [5.258, 3.662, 13.615], [4.245, 7.67, 8.058], [7.83, 5.786, 5.746], [8.099, 8.297, 11.482], [1.404, 4.589, 6.61], [6.846, 3.423, 13.49], [8.696, 4.581, 10.879], [8.938, 6.659, 6.601], [8.978, 0.225, 6.829], [0.048, 0.173, 13.319], [2.813, 1.052, 8.908], [9.484, 0.0, 16.16], [2.091, 2.127, 9.901], [3.537, 7.161, 12.534], [4.762, 6.221, 11.949], [7.494, 6.596, 16.28], [8.029, 9.513, 7.387], [8.188, 7.877, 18.339], [9.654, 1.552, 25.234], [4.406, 9.385, 24.133], [0.907, 7.946, 25.658], [6.154, 1.55, 25.235], [8.459, 2.956, 20.488], [9.654, 6.801, 25.233], [1.251, 3.255, 17.958], [2.656, 8.268, 23.841], [7.903, 9.388, 24.137], [2.655, 6.798, 25.23], [4.447, 6.755, 21.221], [0.901, 5.505, 25.6], [0.905, 4.134, 24.132], [9.954, 5.764, 21.324], [7.9, 5.508, 25.607], [8.77, 6.092, 17.997], [5.066, 6.822, 17.625], [7.906, 2.7, 25.661], [2.079, 1.832, 20.186], [6.155, 3.02, 23.845], [4.518, 1.248, 20.85], [7.906, 7.949, 25.661], [4.404, 7.946, 25.659], [7.903, 4.138, 24.135], [7.788, 2.34, 18.598], [4.301, 5.374, 16.527], [4.879, 7.667, 19.426], [1.168, 7.024, 21.346], [2.655, 3.018, 23.84], [4.402, 2.697, 25.659], [1.088, 7.272, 15.942], [7.9, 0.258, 25.609], [9.643, 0.298, 23.65], [2.752, 7.11, 19.316], [2.733, 4.483, 19.863], [0.907, 2.696, 25.658], [2.65, 0.294, 23.648], [2.74, 5.602, 21.544], [6.183, 3.794, 19.998], [7.72, 0.309, 14.201], [2.789, 0.284, 21.483], [10.093, 6.228, 16.555], [3.815, 0.186, 15.473], [2.092, 9.54, 19.993], [0.905, 9.384, 24.133], [9.653, 8.272, 23.845], [6.15, 0.297, 23.649], [0.901, 0.255, 25.602], [4.404, 4.135, 24.132], [2.651, 5.544, 23.648], [0.931, 10.07, 22.127], [10.06, 1.972, 20.857], [6.155, 6.798, 25.234], [6.149, 5.547, 23.647], [6.149, 5.414, 21.506], [9.076, 4.728, 19.638], [4.433, 4.398, 22.058], [4.405, 0.255, 25.605], [5.787, 1.487, 17.385], [6.156, 8.271, 23.846], [7.563, 1.318, 21.175], [9.642, 5.548, 23.648], [5.989, 0.133, 21.496], [9.611, 0.186, 21.54], [9.654, 3.022, 23.845], [2.655, 1.548, 25.232], [8.001, 8.217, 20.281], [4.404, 5.504, 25.604], [9.195, 2.602, 14.431], [7.882, 4.208, 22.002], [0.931, 4.507, 22.0], [1.3, 1.301, 15.546], [2.587, 2.956, 18.925], [1.844, 7.514, 12.399], [8.256, 6.781, 21.635], [6.522, 6.537, 19.846], [4.609, 2.244, 13.193], [6.396, 7.775, 15.653], [2.431, 0.849, 13.03], [9.813, 9.229, 20.167], [1.529, 9.143, 11.841], [9.282, 0.716, 14.64], [4.275, 9.521, 22.057], [1.637, 9.147, 15.102], [2.151, 0.227, 14.737], [7.419, 8.201, 14.146], [4.486, 0.252, 17.175], [3.257, 1.324, 17.827], [10.228, 6.782, 19.44], [4.208, 9.401, 18.253], [1.23, 8.042, 19.502], [7.903, 9.497, 22.022], [2.504, 5.999, 16.232], [1.019, 8.298, 17.736], [8.49, 1.804, 11.989], [6.93, 4.548, 17.433], [4.86, 4.114, 15.085], [1.389, 6.443, 11.144], [6.046, 9.591, 12.412], [6.038, 9.32, 16.429], [1.02, 7.044, 13.759], [6.261, 3.216, 18.307]]}, "structure_after_r2SCAN": {"cell_angstrom": [10.5, 10.5, 31.0], "elements": "Si O O O O O O Si O Si O O Si O Si Si O O O O O O O Si O Si Si Si O Si O O Si O Si O O O Si Si O O O O O O Si Si O O O O O O Si Si O O O O O Si Si O O O O Si O Si O Si O Hf Hf O Hf Hf Hf O O Hf Hf O O Hf Hf O Hf O O O O O O O Hf O Hf Hf O O O Hf O O O O O O Hf O O Hf O O O Hf O O O Hf O O O Hf O Hf O O O O O O O Hf Hf O Hf Hf O O O O O Mo V O O O Mo O O O Mo O O V O Mo O O O Mo O O O O O O O O O O Mo", "tags": "0001010101010001011001101010100111000001011010011110001100101100101111101222212122212212112121222111122122112211111112222221122111212121122121111111111111111111111111111111111", "positions_angstrom": [[4.192, 7.309, 6.461], [10.113, 2.678, 7.137], [5.676, 0.878, 5.339], [4.855, 4.807, 12.564], [7.445, 2.252, 6.844], [6.28, 6.958, 12.341], [2.158, 2.069, 6.615], [7.084, 8.318, 12.616], [2.629, 6.923, 6.233], [0.653, 0.049, 11.719], [1.363, 6.406, 8.561], [5.324, 8.823, 10.074], [7.486, 5.762, 8.795], [6.693, 7.176, 8.682], [5.198, 10.013, 6.158], [9.079, 8.887, 10.239], [8.448, 8.192, 6.594], [7.748, 5.771, 10.385], [5.57, 6.807, 15.006], [10.499, 6.681, 6.194], [5.989, 3.708, 5.471], [3.192, 2.74, 11.014], [10.168, 4.943, 10.131], [3.377, 1.341, 7.411], [9.932, 10.118, 10.775], [1.363, 6.176, 6.934], [7.888, 1.811, 10.464], [5.959, 2.256, 6.221], [10.043, 7.679, 9.823], [1.162, 3.162, 7.297], [6.44, 9.789, 7.179], [9.108, 4.388, 12.403], [0.444, 6.354, 9.879], [7.735, 3.432, 10.338], [8.837, 1.728, 7.442], [5.156, 6.067, 6.101], [8.263, 9.516, 8.997], [6.666, 4.734, 7.841], [5.213, 7.354, 9.299], [8.467, 3.072, 13.119], [4.788, 8.552, 5.555], [4.222, 0.398, 11.262], [4.734, 6.211, 10.324], [4.737, 2.256, 7.321], [6.634, 0.789, 10.441], [1.644, 3.34, 8.853], [6.424, 5.077, 6.247], [5.599, 10.133, 10.989], [7.14, 9.617, 19.998], [4.934, 3.958, 17.986], [1.11, 1.364, 10.872], [8.926, 6.031, 8.112], [8.643, 1.626, 9.049], [3.774, 10.405, 6.827], [3.738, 1.667, 12.133], [5.413, 3.712, 13.637], [4.245, 7.67, 8.058], [7.83, 5.786, 5.746], [8.22, 8.382, 11.488], [1.404, 4.589, 6.61], [7.015, 3.529, 13.59], [8.752, 4.604, 10.859], [8.938, 6.659, 6.601], [8.978, 0.225, 6.829], [0.118, 0.188, 13.244], [2.813, 1.052, 8.908], [9.759, 0.093, 16.138], [2.152, 2.161, 9.907], [3.695, 7.252, 12.504], [4.902, 6.272, 11.958], [8.093, 7.018, 16.453], [8.029, 9.513, 7.387], [9.087, 8.639, 18.262], [10.63, 2.181, 25.136], [5.382, 10.014, 24.035], [1.884, 8.575, 25.56], [7.131, 2.179, 25.137], [9.285, 3.472, 20.239], [10.63, 7.43, 25.135], [1.911, 3.627, 18.146], [3.632, 8.898, 23.743], [8.88, 10.017, 24.038], [3.632, 7.427, 25.132], [5.61, 7.348, 21.176], [1.878, 6.134, 25.502], [1.881, 4.764, 24.034], [10.705, 6.202, 21.339], [8.876, 6.137, 25.508], [9.398, 6.755, 18.109], [5.68, 7.174, 17.495], [8.882, 3.329, 25.562], [3.009, 2.548, 20.525], [7.132, 3.65, 23.747], [5.528, 1.699, 20.5], [8.882, 8.578, 25.563], [5.38, 8.575, 25.561], [8.88, 4.767, 24.036], [8.508, 2.735, 18.433], [4.881, 5.536, 16.505], [5.837, 8.126, 19.327], [1.941, 7.677, 21.378], [3.631, 3.647, 23.741], [5.379, 3.326, 25.561], [1.733, 7.559, 16.096], [8.876, 0.888, 25.511], [10.619, 0.928, 23.551], [3.705, 7.691, 19.683], [3.505, 5.108, 19.759], [1.884, 3.326, 25.56], [3.627, 0.923, 23.55], [3.71, 6.269, 21.417], [7.057, 4.316, 19.879], [7.88, 0.357, 14.271], [3.75, 0.839, 21.39], [10.693, 6.615, 16.629], [4.228, 0.581, 15.576], [2.944, 10.171, 19.878], [1.882, 10.014, 24.034], [10.63, 8.902, 23.747], [7.126, 0.926, 23.551], [1.878, 0.884, 25.504], [5.381, 4.764, 24.034], [3.628, 6.173, 23.549], [1.895, 10.691, 22.033], [10.929, 2.541, 20.548], [7.131, 7.427, 25.136], [7.125, 6.176, 23.549], [7.157, 5.992, 21.376], [9.937, 5.256, 19.519], [5.357, 5.028, 21.931], [5.382, 0.884, 25.506], [6.393, 1.755, 17.378], [7.132, 8.9, 23.747], [8.495, 1.948, 21.222], [10.619, 6.177, 23.55], [6.959, 0.656, 21.348], [10.577, 0.864, 21.467], [10.631, 3.651, 23.747], [3.631, 2.178, 25.134], [9.056, 8.809, 20.239], [5.381, 6.133, 25.505], [9.383, 2.65, 14.392], [8.959, 4.778, 21.86], [1.888, 5.158, 21.893], [1.569, 1.447, 15.626], [3.313, 3.486, 19.048], [2.006, 7.623, 12.397], [8.956, 7.321, 21.601], [7.528, 6.928, 19.509], [4.875, 2.306, 13.049], [6.78, 7.905, 15.768], [2.618, 1.071, 13.143], [10.847, 9.882, 20.11], [1.681, 9.243, 11.799], [9.466, 0.768, 14.63], [5.26, 10.134, 21.97], [2.126, 9.384, 15.129], [2.581, 0.497, 14.859], [7.655, 8.244, 14.116], [4.997, 0.649, 17.251], [3.812, 1.665, 18.017], [10.807, 7.453, 19.646], [4.966, 9.792, 18.352], [2.037, 8.637, 19.714], [8.914, 10.11, 21.894], [3.098, 6.222, 16.338], [1.932, 8.502, 17.907], [8.526, 1.834, 11.996], [7.199, 4.708, 17.089], [4.944, 4.084, 15.11], [1.396, 6.52, 11.208], [6.131, 9.604, 12.424], [6.366, 9.527, 16.284], [1.347, 7.28, 13.855], [6.902, 3.502, 18.277]]}, "run_times": ["melt and quench of 2 cells with the learned potential PET-MAD, 64 runs (175 atoms): 3,344 to 6,126 s each on 4 vCPUs (AMD EPYC, Intel Xeon).", "r²SCAN relaxation, 128 runs (175 atoms): 108 to 1,922 s each on 16 vCPUs (AMD EPYC, Intel Xeon).", "HSE06 single point, 3 runs (175 atoms): 608 to 1,364 s each on 16 vCPUs (AMD EPYC, Intel Xeon)."]}